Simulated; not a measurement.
{"conductor": "WC (WC type)", "space_group": "P-6m2 (187)", "shape": "a free-standing (0001) film with both faces ending in W", "atoms_in_the_bare_cut's_repeat": "W3C2", "nominal_thickness_nm_at_r²SCAN's_lattice": 0.71, "series": ["The (0001) films of WC (WC type) with both faces ending in W", "Conductors' bare films of about 0.7 nm in thickness"], "about": "The ballistic conductance counts the channels that are open along the current, with the atoms at rest. It's the most that this perfect periodic structure could pass, with ideal contacts, and isn't a resistivity: a real line conducts far less once it's longer than a mean free path, and roughness can scatter its surface's states most.", "method": "Plane-wave PAW DFT in VASP, in r²SCAN, PBEsol, RPBE and PBEsol+SOC, at 450 eV, with the datasets C and W_sv, about 15 Å of vacuum and no dipole correction. The structure is r²SCAN's, and in PBEsol and RPBE it's scaled evenly to that method's own bulk volume, without being relaxed again. PBEsol+SOC adds spin–orbit coupling to PBEsol's converged potential, without further self-consistency. The self-consistent run, which gives the work function, has a Gaussian smearing of 0.06 eV, and k-points that span 60 Å or more. In its fixed potential we took the bands and their slopes at 412 k-points in r²SCAN, on a mesh that is 2 times as fine near the Fermi level. Our own script then continued each level linearly across its cell of that mesh, found the chemical potential at 300 K, and averaged the number of open channels over the electrons' energies. The bulk's values are calculated likewise, along the same direction. The nominal thickness is that of a layer that holds the conductor's atoms at the bulk's mean volume for an atom. The excess energy is at 0 K, over as much of the bulk crystal as its atoms make, with the rest as W metal. That is a lower bound, as the conductor may form a richer compound before it can stand beside that element. 1 fΩ m² is 10⁻¹⁵ Ω m², and one quantum is 77.5 µS.", "structure_found_by": "It's a flat cut through the crystal. It keeps r²SCAN's bulk lattice along its plane, in the shortest repeat. PBEsol relaxed all its atoms, both as cut and from a shaken start with no symmetry. The shaken one ended no lower, to within 4 meV, so r²SCAN then relaxed the other. Longer repeats and other packings weren't searched, so it needn't be the lowest form, and a real film might reconstruct or break up. r²SCAN's relaxation has 0.1 eV of smearing, and k-points that span 40 Å or more. With those it also tried a start with parallel moments and one with mixed signs. No moment of 0.1 μB stayed that lowers the cell by 3 meV, so the final runs start with no spin.", "tests": "Our sums gave free electrons' exact conductance within 1% in one, two and three dimensions, but they can miscount at a node or a small gap, usually upwards, unless the mesh there is very fine. Several metals' bulk conductances are within about 1% of those that a second code, our DFT code, gave by another method, and CoSi's and CuAl2's within 3%. A finer mesh moved most tested bulks' by at most about 1%. In seven films, of Cu, Ru, Mo, NiAl, MoP, CoSi and NbAs, a cutoff of 600 eV, 5 Å more vacuum, denser k-points or a finer mesh for the bands moved r²SCAN's conductance by at most 1.1%, its excess energy by 0.4% and its work function by 0.03 eV (0.7%). ", "lab_check": "The conductance hasn't been checked against measurements. The work functions missed our check, on 24 clean faces of ten elements, in films of 1.5 nm or more, against Derry, Kern and Worth's recommended values (as arXiv:1902.07811 quotes them). On average r²SCAN's were 0.28 eV (5.9%) off, PBEsol's 0.20 eV (4.2%) and RPBE's 0.41 eV (8.7%), mostly too low, where our mark was 5%. Their changes between faces were 38 to 43% off, against a mark of 35%, though about 89% had the right sign.", "results": {"r²SCAN": {"ballistic_conductance_along": {"[11-20]": {"in_quanta_of_2e2_over_h_per_nm_of_width": 4.74, "per_area_of_the_cross_section_per_fOhm_m2": 0.517, "the_bulk's_per_fOhm_m2": 0.264, "over_the_bulk's": 1.96, "quanta_with_the_chemical_potential_shifted_by_eV": {"-0.2": 5.51, "-0.1": 5.03, "+0.1": 4.21, "+0.2": 3.64}, "conductivity_over_the_bulk's_if_all_states_had_one_lifetime": 1.75}, "[1-100]": {"in_quanta_of_2e2_over_h_per_nm_of_width": 4.7, "per_area_of_the_cross_section_per_fOhm_m2": 0.513, "the_bulk's_per_fOhm_m2": 0.264, "over_the_bulk's": 1.94, "quanta_with_the_chemical_potential_shifted_by_eV": {"-0.2": 5.5, "-0.1": 5.0, "+0.1": 4.17, "+0.2": 3.63}, "conductivity_over_the_bulk's_if_all_states_had_one_lifetime": 1.75}}, "density_of_states_at_the_chemical_potential_per_eV_and_atom_of_the_conductor": 0.296, "the_bulk's_density_of_states": 0.135, "work_function_eV": 5.04, "excess_energy_eV_per_atom": 0.661, "excess_energy_per_nominal_surface_J_m2": 3.59}, "PBEsol": {"lengths_scaled_by": 0.9952, "ballistic_conductance_along": {"[11-20]": {"in_quanta_of_2e2_over_h_per_nm_of_width": 5.76, "per_area_of_the_cross_section_per_fOhm_m2": 0.632, "the_bulk's_per_fOhm_m2": 0.303, "over_the_bulk's": 2.08, "quanta_with_the_chemical_potential_shifted_by_eV": {"-0.2": 6.03, "-0.1": 5.99, "+0.1": 5.7, "+0.2": 5.5}, "conductivity_over_the_bulk's_if_all_states_had_one_lifetime": 1.99}, "[1-100]": {"in_quanta_of_2e2_over_h_per_nm_of_width": 5.71, "per_area_of_the_cross_section_per_fOhm_m2": 0.626, "the_bulk's_per_fOhm_m2": 0.303, "over_the_bulk's": 2.06, "quanta_with_the_chemical_potential_shifted_by_eV": {"-0.2": 6.0, "-0.1": 5.93, "+0.1": 5.69, "+0.2": 5.54}, "conductivity_over_the_bulk's_if_all_states_had_one_lifetime": 1.99}}, "density_of_states_at_the_chemical_potential_per_eV_and_atom_of_the_conductor": 0.304, "the_bulk's_density_of_states": 0.15, "work_function_eV": 4.95, "excess_energy_eV_per_atom": 0.672, "excess_energy_per_nominal_surface_J_m2": 3.69}, "RPBE": {"lengths_scaled_by": 1.0065, "ballistic_conductance_along": {"[11-20]": {"in_quanta_of_2e2_over_h_per_nm_of_width": 5.22, "per_area_of_the_cross_section_per_fOhm_m2": 0.566, "the_bulk's_per_fOhm_m2": 0.275, "over_the_bulk's": 2.06, "quanta_with_the_chemical_potential_shifted_by_eV": {"-0.2": 5.8, "-0.1": 5.44, "+0.1": 4.84, "+0.2": 4.51}, "conductivity_over_the_bulk's_if_all_states_had_one_lifetime": 1.92}, "[1-100]": {"in_quanta_of_2e2_over_h_per_nm_of_width": 5.17, "per_area_of_the_cross_section_per_fOhm_m2": 0.56, "the_bulk's_per_fOhm_m2": 0.275, "over_the_bulk's": 2.04, "quanta_with_the_chemical_potential_shifted_by_eV": {"-0.2": 5.76, "-0.1": 5.4, "+0.1": 4.81, "+0.2": 4.53}, "conductivity_over_the_bulk's_if_all_states_had_one_lifetime": 1.92}}, "density_of_states_at_the_chemical_potential_per_eV_and_atom_of_the_conductor": 0.313, "the_bulk's_density_of_states": 0.151, "work_function_eV": 4.78, "excess_energy_eV_per_atom": 0.592, "excess_energy_per_nominal_surface_J_m2": 3.18}, "PBEsol+SOC": {"lengths_scaled_by": 0.9952, "ballistic_conductance_along": {"[11-20]": {"in_quanta_of_2e2_over_h_per_nm_of_width": 6.11, "per_area_of_the_cross_section_per_fOhm_m2": 0.67, "the_bulk's_per_fOhm_m2": 0.298, "over_the_bulk's": 2.24, "quanta_with_the_chemical_potential_shifted_by_eV": {"-0.2": 5.88, "-0.1": 6.04, "+0.1": 5.89, "+0.2": 5.43}, "conductivity_over_the_bulk's_if_all_states_had_one_lifetime": 2.12}, "[1-100]": {"in_quanta_of_2e2_over_h_per_nm_of_width": 6.14, "per_area_of_the_cross_section_per_fOhm_m2": 0.673, "the_bulk's_per_fOhm_m2": 0.298, "over_the_bulk's": 2.26, "quanta_with_the_chemical_potential_shifted_by_eV": {"-0.2": 5.85, "-0.1": 6.05, "+0.1": 5.88, "+0.2": 5.38}, "conductivity_over_the_bulk's_if_all_states_had_one_lifetime": 2.12}}, "density_of_states_at_the_chemical_potential_per_eV_and_atom_of_the_conductor": 0.351, "the_bulk's_density_of_states": 0.156}}, "agreement_on_the_conductance_per_area": {"[11-20]": {"range_across_methods_as_percent_of_their_mean": 26, "it_is": "above the bulk's in every method"}, "[1-100]": {"range_across_methods_as_percent_of_their_mean": 27, "it_is": "above the bulk's in every method"}}, "inside_the_film": {"about": "In r²SCAN. The shares of the conductance along [11-20] weigh each state by its projections on the atoms' spheres, which favour d orbitals.", "layers": 5, "spacings_of_the_top_layers_in_the_bulk_and_here_A": [[1.42, 1.355], [1.42, 1.44], [1.42, 1.44]], "percent_of_the_conductance_by_layer_from_the_top": [["W", 36.6], ["C", 3.5], ["W", 19.7], ["C", 3.5], ["W", 36.6]]}, "structure_in_r²SCAN": {"repeat_A": [[2.9164, 0.0, 0.0], [1.4582, 2.5256, 0.0]], "currents'_directions": {"[11-20]": [1.0, 0.0, 0.0], "[1-100]": [0.0, -1.0, 0.0]}, "atoms_A": [["W", 0.0, 0.0, 7.555], ["C", 1.458, 0.842, 8.91], ["W", 0.0, 0.0, 10.35], ["C", 1.458, 0.842, 11.79], ["W", 0.0, 0.0, 13.145]]}, "run_times": ["r²SCAN relaxation of a bulk crystal, in VASP, 4 runs (1 to 2 atoms): 13 to 41 s each on 16 vCPUs (AMD EPYC, Intel Xeon).", "r²SCAN bands of a bulk crystal, in VASP (2 atoms): 1,062 s on 16 vCPUs (AMD EPYC).", "PBEsol relaxation of a bulk crystal, in VASP, 4 runs (1 to 2 atoms): 5 to 50 s each on 16 vCPUs (AMD EPYC, Intel Xeon).", "PBEsol bands of a bulk crystal, in VASP (2 atoms): 257 s on 16 vCPUs (AMD EPYC).", "RPBE relaxation of a bulk crystal, in VASP, 4 runs (1 to 2 atoms): 10 to 38 s each on 16 vCPUs (AMD EPYC, Intel Xeon).", "RPBE bands of a bulk crystal, in VASP (2 atoms): 310 s on 16 vCPUs (AMD EPYC).", "PBEsol bands with spin–orbit coupling of a bulk crystal, in VASP (2 atoms): 1,563 s on 16 vCPUs (AMD EPYC).", "PBEsol relaxation of a film, in VASP, 2 runs (5 atoms): 48 to 178 s each on 16 vCPUs (AMD EPYC).", "r²SCAN relaxation of a film, in VASP (5 atoms): 105 s on 16 vCPUs (AMD EPYC).", "r²SCAN single point of a film, in VASP, 2 runs (5 atoms): 122 to 125 s each on 16 vCPUs (Intel Xeon).", "r²SCAN bands of a film, in VASP (5 atoms): 416 s on 16 vCPUs (AMD EPYC).", "r²SCAN single point of a bulk crystal, in VASP, 2 runs (1 to 2 atoms): 15 to 33 s each on 16 vCPUs (AMD EPYC, Intel Xeon).", "PBEsol bands of a film, in VASP (5 atoms): 163 s on 16 vCPUs (Intel Xeon).", "PBEsol single point of a bulk crystal, in VASP, 2 runs (1 to 2 atoms): 16 to 19 s each on 16 vCPUs (AMD EPYC, Intel Xeon).", "RPBE bands of a film, in VASP (5 atoms): 198 s on 16 vCPUs (Intel Xeon).", "RPBE single point of a bulk crystal, in VASP, 2 runs (1 to 2 atoms): 11 to 18 s each on 16 vCPUs (AMD EPYC, Intel Xeon).", "PBEsol bands with spin–orbit coupling of a film, in VASP (5 atoms): 951 s on 16 vCPUs (Intel Xeon)."]}